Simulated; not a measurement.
{"step": "HF* + O* → OH* + F*", "face": "W(110)", "about": "Part of a network of reactions for the thermal atomic layer deposition of W on itself. The slab was cut from the crystal at rev-vdW-DF2's lattice (a = 3.172 Å), and is 6.7 Å thick, with its lowest 50% of atoms held. In rev-vdW-DF2's tests of this slab with Cl, CO and an adatom, a finer k-mesh than the energies' moved an energy of adsorption by up to 0.04 eV (2.1%), a wider cell (where the site was the same) by 0.010 eV (0.5%), and more held layers by 0.02 eV (0.8%), where the percentages are of those energies' mean size.", "method": "Plane-wave PAW DFT in our DFT code. rev-vdW-DF2 made the structures and vibrations, from starts that learned potentials proposed, and r²SCAN+rVV10, optB88-vdW and RPBE are single points on those structures. optB88-vdW is close kin to rev-vdW-DF2, so their agreement shows little, and RPBE has no dispersion, so it binds large fragments too weakly. A star marks what is adsorbed. Each fragment is alone in its cell on a clean face, where a film that grows is crowded and rough. Energies are electronic, with no zero-point energy unless they say so. The slab is W64, with its lowest 32 atoms held, in a cell of 1.14 nm² by 22.5 Å, with a dipole correction. Its k-mesh is 3×3 for structures and 3×3 for energies, which are extrapolated from a Gaussian smearing of 0.2 eV. Each energy had a search for lower electronic states. rev-vdW-DF2's also tested for a magnet, and the other methods have spin only where it found one. Wavenumbers are with the slab held still, so by the reduced mass the stretch of a bond to one of its atoms is too low, by up to about half where that atom is much the lighter. Reactants and products are each at their lowest found, and apart, from runs that aren't among those timed here. Atoms count as bonded within 1.22 times the sum of their covalent radii plus 0.1 Å, and hollows of different stacking aren't told apart.", "search": "The learned potential PET-MAD began 18 scans and 40 guesses with the bonds half made, and refined the lowest, which it also tried at 24 other places. Another learned potential climbed from 32 copies of the lowest tops. DFT tried 2 of the lowest paths, and a lower one may exist. Moves between sites and conformers are taken to be faster than the step. One calculator jumped between all these structures, which is the likely cause of any warning on its trajectory's energy.", "known_errors": ["Against 15 barriers of small molecules on Ru, Rh, Ir and NiAl, derived from measurements (three are those of functionals that match molecular beams, one of them RPBE), the mean absolute error was 0.41 eV (46% of the mean size) in rev-vdW-DF2, 0.50 (55%) in r²SCAN+rVV10, 0.35 (39%) in optB88-vdW and 0.16 (18%) in RPBE. On average rev-vdW-DF2 put the 7 from the gas 0.56 eV (77%) too low, the 5 splittings on the surface 0.29 eV (31%) too low and the 3 recombinations 0.28 eV (22%) too high. In rev-vdW-DF2, 29 differences between them of over 0.2 eV (0.87 on average) were 58% off, and 86% had the right sign. So rev-vdW-DF2 missed our pass mark (0.2 eV and 25%, with differences under 50% off and 85% right in sign). RPBE met it. Trends between faces are barely tested. No measured case had a halogen, a precursor or a large ligand, or was on Mo or a silicide.", "A random 162 steps were searched again on PET-MAD alone, about three times as hard and from another seed. In rev-vdW-DF2 its top was over 0.1 eV lower (about 14% of a typical barrier) in 24, and that much higher in 11. Only 10 of the lower ones were converged saddles that lead to the products, and those were at most 0.5 eV lower.", "As a test of the program alone, VASP made r²SCAN+rVV10 single points on the same structures for 1099 steps of smaller fragments without spin. Its barriers differed from our DFT code's by a mean 0.004 eV (0.6% of their mean size), and by at most 0.03."], "outcome": "The top is a saddle that was converged on DFT's forces, with a negative curvature along its mode. DFT relaxations from its two sides gave the structures before and after it. Those could stop at 0.05 eV/Å, so either may be a shelf and no true minimum.", "top_above_the_reactants_eV": {"r²SCAN+rVV10": 0.0, "optB88-vdW": 0.0, "RPBE": 0.12}, "reaction_energy_eV": {"rev-vdW-DF2": -0.33, "r²SCAN+rVV10": -0.4, "optB88-vdW": -0.37, "RPBE": -0.15, "range": "0.25 eV, 80% of their mean size (0.07 eV without RPBE)", "signs": "agree"}, "rates": {"about": "By transition-state theory, at kT/h over the highest in free energy of the top and the two sides, with no tunnelling, diffusion or count of equivalent paths. Where two fragments meet, a constant is per site, and is to be multiplied by both coverages. The adsorbate's atoms vibrate harmonically on a rigid slab, with imaginary modes and those under 50 cm⁻¹ raised to that, which understates the entropy of what is loosely bound.", "°C": [200, 300, 400], "forward": {"rev-vdW-DF2_zero_point_change_to_the_top_eV": -0.02, "rev-vdW-DF2_prefactor_over_the_top_at_300_°C_per_s": "4.7e+11", "log10_rate_constant_per_s": {"rev-vdW-DF2": [11.8, 11.7, 11.7], "r²SCAN+rVV10": [11.9, 11.8, 11.7], "optB88-vdW": [11.9, 11.8, 11.8], "RPBE": [10.6, 10.8, 10.9], "range": [1.3, 1.0, 0.9], "range_without_RPBE": [0.1, 0.1, 0.1]}}, "backward": {"rev-vdW-DF2_zero_point_change_to_the_top_eV": -0.08, "rev-vdW-DF2_prefactor_over_the_top_at_300_°C_per_s": "4.1e+12", "log10_rate_constant_per_s": {"rev-vdW-DF2": [9.9, 10.4, 10.7], "r²SCAN+rVV10": [9.2, 9.8, 10.2], "optB88-vdW": [9.5, 10.1, 10.4], "RPBE": [10.6, 11.0, 11.2], "range": [1.4, 1.2, 1.0], "range_without_RPBE": [0.7, 0.6, 0.5]}}}, "in_rev-vdW-DF2": {"apart": {"HF*": "F to 1 W", "O*": "O to 3 W", "F*": "F to 2 W", "OH*": "O to 3 W"}, "along_the_path": {"before": {"eV_against_the_top_on_the_structures_mesh": -0.02, "parting_F1–H2_Å": 0.99, "forming_H2–O3_Å": 1.55, "bonded": "F to 1 W; O to 3 W"}, "top": {"eV_against_the_top_on_the_structures_mesh": 0.0, "parting_F1–H2_Å": 1.1, "forming_H2–O3_Å": 1.28, "bonded": "F to 1 W; O to 3 W"}, "after": {"eV_against_the_top_on_the_structures_mesh": -0.42, "parting_F1–H2_Å": 1.76, "forming_H2–O3_Å": 0.99, "bonded": "F to 1 W; O to 2 W"}}, "at_the_top": {"bonds_to_the_slab_Å": {"F1–W(s)": [2.23], "O3–W(s)": [2.05, 2.07, 2.34]}, "own_bonds_Å": {"F1–H2": 1.1}, "bader_charge_e": -1.24, "bader_charges_e": {"F1": -0.72, "H2": 0.67, "O3": -1.19}, "work_function_eV": {"clean": 5.02, "with_it": 5.05}, "d_band_centre_of_the_bonded_atoms_when_clean_eV": 0.0, "largest_move_of_a_slab_atom_Å": 0.13, "wavenumbers_cm-1": "313i 85 159 343 385 506 870 1075 1616", "structure_Å": "F1 0.00 0.00 2.35; H2 -0.22 -1.07 2.18; O3 -0.36 -2.02 1.34; W(s) 0.05 -0.06 0.12; W(s) -1.83 -2.71 0.05; W(s) 1.02 -2.77 0.01"}}, "run_times": ["a search for a fragment's poses with the learned potential PET-MAD (66 atoms): 108 s on 16 vCPUs (Intel Xeon).", "a search for a step's saddles with the learned potential PET-MAD (67 atoms): 390 s on 16 vCPUs (AMD EPYC).", "rev-vdW-DF2 search for a saddle and its ends in our DFT code, with the learned potential PET-MAD choosing the steps (67 atoms): 4,816 s on 16 vCPUs (Intel Xeon).", "rev-vdW-DF2 relaxation of a slab in our DFT code (64 atoms): 78 s on 16 vCPUs (Intel Xeon).", "rev-vdW-DF2 single point on a slab in our DFT code, with a search for lower electronic states, 3 runs (64 to 67 atoms): 35 to 402 s each on 16 vCPUs (AMD EPYC).", "r²SCAN+rVV10 single point on a slab in our DFT code, with a search for lower electronic states, 2 runs (64 to 67 atoms): 116 to 196 s each on 16 vCPUs (AMD EPYC, Intel Xeon).", "optB88-vdW single point on a slab in our DFT code, with a search for lower electronic states, 2 runs (64 to 67 atoms): 75 to 168 s each on 16 vCPUs (AMD EPYC, Intel Xeon).", "RPBE single point on a slab in our DFT code, with a search for lower electronic states, 2 runs (64 to 67 atoms): 36 to 45 s each on 16 vCPUs (AMD EPYC).", "searches for saddles and their ends with a learned potential, and not DFT (67 atoms): 22 s on one shared H100.", "rev-vdW-DF2 force constants of an adsorbate by finite differences in our DFT code (67 atoms): 631 s on 16 vCPUs (Intel Xeon)."]}